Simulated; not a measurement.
{"formula": "La2Te4O11", "space_group": "C2/c", "property": "dielectric response", "method": {"name": "r²SCAN perturbation theory, at 0 K", "program": "dft", "known_error": "In our tests against measurements, in r²SCAN, electronic permittivities of main-group and closed-shell compounds were typically 4% too high (65 crystals), and static ones from 20 to 40 were 16% off (20, mostly measured at room temperature)."}, "notes": ["The indices and the reflectance, at normal incidence, hold well below the gap and above the vibrations, and the polarisability is by Clausius and Mossotti's relation. A single permittivity is a mean over directions, and the single index and the reflectance follow from the mean electronic permittivity. The principal indices are listed lowest first, and the birefringence is their spread.", "Tensors have x along a and y in the plane of a and b, and a Born tensor is that of the atom at its site's listed position, with a row for each direction of the field. An element's sites are numbered in the structure's order.", "The listed frequencies are harmonic, at Γ and transverse, with each degenerate set given once. Stability away from Γ wasn't calculated.", "The values leave out spin–orbit coupling.", "The remaining notes are on the crystal's structure and ground state.", "The gap in r²SCAN is typically 20 to 30% too narrow, by our tests."], "values": {"static_permittivity": 21.0, "electronic_permittivity": 4.24, "ionic_permittivity": 16.7, "refractive_index": 2.06, "principal_refractive_indices": [1.934, 2.044, 2.193], "birefringence": 0.259, "reflectance_below_the_gap": 0.12, "electronic_polarisability_Å3_per_formula_unit": 33.9, "static_permittivity_tensor": [[32.1, 0, -14.0], [0, 12.9, 0], [-14.0, 0, 18.0]], "electronic_permittivity_tensor": [[4.53, 0, -0.47], [0, 4.18, 0], [-0.47, 0, 4.02]], "born_charges_e": [{"site": "La", "mean": 4.56, "tensor": [[4.33, 0.03, -0.45], [-0.02, 4.73, 0.25], [-0.25, -0.08, 4.62]]}, {"site": "Te1", "mean": 3.98, "tensor": [[5.13, -0.53, -1.08], [0.09, 3.21, 0.67], [-1.23, 0.88, 3.6]]}, {"site": "Te2", "mean": 3.55, "tensor": [[4.22, 0.65, -0.43], [0.26, 3.69, -0.51], [-0.42, -0.59, 2.74]]}, {"site": "O1", "mean": -2.48, "tensor": [[-4.3, 0, 1.03], [0, -1.34, 0], [2.08, 0, -1.8]]}, {"site": "O2", "mean": -2.18, "tensor": [[-2.07, -0.17, -0.29], [-0.34, -1.91, -0.86], [-0.41, -0.55, -2.58]]}, {"site": "O3", "mean": -2.18, "tensor": [[-2.4, 0.38, 1.04], [0.4, -2.07, -1.02], [0.51, -0.85, -2.08]]}, {"site": "O4", "mean": -2.02, "tensor": [[-1.53, 0.74, 0.48], [0.29, -2.61, -0.98], [0.18, -0.6, -1.93]]}, {"site": "O5", "mean": -2.15, "tensor": [[-2.06, -0.32, 0], [-0.43, -2.44, -1.33], [-0.09, -0.85, -1.94]]}, {"site": "O6", "mean": -2.31, "tensor": [[-3.47, -0.83, 0.23], [-1.0, -1.94, -0.37], [0.66, 0.02, -1.53]]}], "infrared_active_frequencies_cm-1": [36, 38, 56, 59, 96, 104, 111, 117, 125, 140, 147, 149, 156, 159, 167, 170, 173, 189, 197, 205, 213, 226, 242, 267, 280, 286, 287, 289, 318, 337, 347, 350, 372, 376, 381, 427, 427, 577, 628, 631, 654, 655, 682, 704, 739, 750, 776, 782], "permittivity_that_each_adds": [0.01, 0.4, 0.03, 5.07, 1.55, 0.03, 0.09, 0.88, 0.06, 1.47, 1.34, 0.84, 0.19, 0.08, 0.05, 0.01, 0.3, 0.05, 0.43, 0.0, 0.15, 0.61, 0.0, 0.58, 0.0, 0.0, 0.21, 0.2, 0.27, 0.19, 0.06, 0.0, 0.05, 0.17, 0.01, 0.0, 0.02, 0.43, 0.34, 0.05, 0.23, 0.02, 0.08, 0.02, 0.05, 0.05, 0.01, 0.03], "other_optical_frequencies_cm-1": [52, 69, 72, 84, 84, 89, 92, 105, 108, 112, 122, 127, 128, 140, 140, 151, 157, 160, 179, 182, 191, 200, 206, 211, 220, 236, 257, 259, 286, 288, 294, 343, 343, 349, 364, 365, 376, 377, 397, 399, 609, 629, 636, 661, 661, 687, 690, 749, 763, 783, 790], "highest_polar_longitudinal_frequency_cm-1": 813}, "structure": {"cell": {"a": 12.864, "b": 5.318, "c": 16.556, "beta": 105.32}, "sites": [["La", "8f", 0.1184, 0.2453, 0.038], ["Te", "8f", 0.1177, 0.2278, 0.7019], ["Te", "8f", 0.1324, 0.2203, 0.3723], ["O", "4e", 0, 0.651, 0.25], ["O", "8f", 0.0261, 0.0968, 0.6026], ["O", "8f", 0.075, 0.3754, 0.4527], ["O", "8f", 0.1443, 0.4508, 0.1717], ["O", "8f", 0.2066, 0.0389, 0.9411], ["O", "8f", 0.2513, 0.4281, 0.3722]], "relaxed_in": "r²SCAN", "starting_structure": "a measured one from the Crystallography Open Database"}, "ground_state": {"method": "r²SCAN", "program": "dft", "energy_above_hull_meV_per_atom": 0, "magnetic_order": "none"}, "notes_on_the_results": {"notes": ["Of the 16.7 that the ions add to the mean permittivity, 5.07 comes from the vibration at 59 cm⁻¹ (kinetic energy 67% Te, 17% O and 16% La), 1.55 from that at 96 cm⁻¹ (56% Te and 42% O) and 1.47 from that at 140 cm⁻¹ (47% O, 30% La and 23% Te). The lowest vibration that adds 0.1 or more is at 38 cm⁻¹ (44% Te, 34% La and 22% O), and adds 0.40. The polar vibrations' mean frequency, weighted by what each adds and taken over inverse squares, is 86 cm⁻¹.", "The lowest optical vibration's kinetic energy is 47% Te, 37% La and 17% O, and the highest one's 92% O.", "The structure's symmetry forbids piezoelectricity."]}, "run_times": {"this_property": ["r²SCAN DFPT Γ-point phonons, permittivity and Born charges with their ground state (34 atoms, 25 k-points, further k-points of its own for the field's response): 2.6 min on 16 vCPUs (AMD EPYC)."]}}